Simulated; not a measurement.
{"formula": "RhGa4Al", "space_group": "I4/mcm", "property": "relaxed structure and formation energy", "method": {"name": "r²SCAN", "program": "dft", "known_error": "On alloys and other crystals with few anions or none in our tests, it missed measured formation enthalpies by 0.05 eV per atom and volumes by 1.5% on average. Its competing phases and elements may have used any of our builds. Put on one zero, their energies agreed within 0.13 meV per atom in nine of ten, but about one magnetic run in fifty ended in another state."}, "notes": ["A learned potential took the relaxation's first steps, and DFT finished it. No distortion of lower symmetry was looked for, except any that an order of spins or orbitals brings, so the crystal may be unstable against one.", "The hull is built from a list of measured and predicted phases of these elements, in the same method. Most of those were relaxed by a learned potential and then loosely by DFT, which in a few left the potential's cell as it was.", "In our tests the cohesive energies of 22 transition metals missed by 0.4 eV per atom on average, and a compound carries its elements' errors in proportion.", "The states at the Fermi level are averaged over about 0.1 eV.", "The formation energy is relative to fcc Rh, α-Ga and fcc Al.", "Our list of phases has no other structure of this formula, so none was compared."], "values": {"formation_energy_eV_per_atom": -0.362, "energy_above_hull_meV_per_atom": 27, "cohesive_energy_eV_per_atom": 3.76, "band_gap_eV": 0.0, "states_at_fermi_level_per_eV_per_atom": 0.42, "unenhanced_sommerfeld_coefficient_mJ_per_K2_per_mol_of_atoms": 1.0, "density_g_per_cm3": 6.87, "volume_Å3_per_atom": 16.46, "magnetic_order": "none", "dimensions_of_bonding": 3, "is_polar": false, "nearest_neighbours_Å": {"Rh–Al": 2.4, "Rh–Ga": 2.65}, "neighbours": {"Rh": "2 Al at 2.40 Å (180° apart) and 8 Ga at 2.65 Å", "Ga": "2 Rh at 2.65 Å, 5 Ga at 2.72 to 2.83 Å and 2 Al at 2.80 Å", "Al": "2 Rh at 2.40 Å (180° apart) and 8 Ga at 2.80 Å"}, "lowest_mixture_of_other_formulas": [{"formula": "Ga", "share_of_atoms": 0.667}, {"formula": "RhAl", "space_group": "Pm-3m", "share_of_atoms": 0.333, "formation_energy_eV_per_atom": -1.167, "structure_is_from": "the Materials Project"}], "energy_above_that_mixture_meV_per_atom": 27}, "structure": {"cell": {"a": 6.41, "c": 9.614}, "sites": [["Rh", "4a", 0, 0, 0.25], ["Ga", "16l", 0.1502, 0.6502, 0.1418], ["Al", "4c", 0, 0, 0]], "relaxed_in": "r²SCAN", "before_relaxation": {"source": "a guess, made by putting other elements into another crystal's structure, and relaxing or resizing it with learned potentials", "space_group": "I4/mcm", "cell": {"a": 6.384, "c": 9.614}, "sites": [["Rh", "4a", 0, 0, 0.25], ["Ga", "16l", 0.1488, 0.6488, 0.1442], ["Al", "4c", 0, 0, 0]]}}, "notes_on_the_results": {"notes": ["The relaxed crystal is itself among the listed phases, one built by analogy with a form of IrGa₄Al.", "No moments survive from a start with parallel spins."]}, "run_times": {"relaxation_and_ground_state": ["The learned potential PET-MAD, first guess at the structure, which DFT may not use (12 atoms): 12 s on 4 vCPUs (AMD EPYC).", "r²SCAN single point, 4 runs (12 atoms): from 8 s (200 k-points, light settings) to 14 s (200 k-points, spin-polarised, light settings) on 4 vCPUs (AMD EPYC), summing to 48 s.", "r²SCAN relaxation, 2 runs (12 atoms): 10 s (200 k-points, 6 steps) and 13 s (432 k-points, 5 steps) on 16 vCPUs (AMD EPYC).", "r²SCAN single point with band energies (12 atoms, 6×6×6 k-mesh, bands at 106 k-points): 9 s on 16 vCPUs (AMD EPYC).", "Together these used 13 vCPU-minutes."]}}